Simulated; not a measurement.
{"series": "Permittivity and gap: rutile TiO₂ with 1 Al for Ti and 1 interstitial H in 8 formula units, in the lowest arrangement found, as a (hkl) film clamped to the lattice of RuO₂", "what_changes": "the film's plane", "about": "These values are gathered from the members' own records, and the series may have further members that aren't given here. A pair of members is compared in the methods that have both. The methods disagree on it if two put it in opposite orders, each by more than any stated margin, and it's otherwise too close to tell if one is within that margin. Signs are counted likewise. A percentage is null where the mean size is within the margin. Agreement between methods doesn't show that they're right.", "quantities": [{"quantity": "1000 over the static permittivity normal to the film", "methods_and_checks": ["DFT in VASP at 0 K, in small ordered cells, from structures that the learned potential PET-MAD proposed. Each functional has its own relaxations. A ferroelectric cell's permittivity is that of one frozen domain. So a dopant or strain that makes it more polar can lower it here, and yet raise it at room temperature, by bringing the Curie point nearer. No such permittivity has a check against measurements. Of the checks against measurements that bear on such cells, r²SCAN+rVV10 passed 1 and missed 4, as the members' records say. It missed the check of changes with doping and alloying. A doped cell is one arrangement in one shape of cell, either of which can decide the sign of a change. Undoped rutile TiO₂ is much too soft here. Its permittivity in r²SCAN+rVV10 is about 270 along a and 440 along c, against a measured 90 and 167 at room temperature, and 115 and 251 at 4 K (Samara and Peercy). So it probably turns polar too readily with strain or dopants. In PBEsol even the stress-free crystal distorts, by its vibration at (½, ½, ¼), which the real one doesn't."], "members": [{"member": "(101)", "note": "By formal charges, its ions' shifts give a polarisation in µC/cm² of 8.7 in r²SCAN+rVV10, 9.3 in PBEsol and 7.4 in the LDA. Since the film keeps the shear of its dopants' order, lengths in its plane differ by up to 1.4% in r²SCAN+rVV10 from those of an unsheared film on that electrode, whose permittivity could differ by tens of percent. Its own record lists a doubt.", "r²SCAN+rVV10": 8.6, "PBEsol": 6.4, "LDA": 8.7}, {"member": "(110)", "note": "By formal charges, its ions' shifts give a polarisation in µC/cm² of 23 in r²SCAN+rVV10, 25.7 in PBEsol and 21.6 in the LDA. Its own record lists a doubt.", "r²SCAN+rVV10": 4.7, "PBEsol": 7.5, "LDA": 8.3}], "agreement": {"margin": 0.3, "all methods": {"on_each_member's_sign": {"agree": 2, "disagree": 0}, "on_each_pair's_order": {"agree": 0, "disagree": 1}}, "PBEsol against r²SCAN+rVV10": {"on_each_member's_sign": {"agree": 2, "disagree": 0}, "on_each_pair's_order": {"agree": 0, "disagree": 1}, "mean_difference": 0.3, "mean_absolute_difference_as_percent_of_the_mean_size": 37.6, "mean_absolute_difference_in_changes_between_members_as_percent_of_their_mean_size": 128.2}, "LDA against r²SCAN+rVV10": {"on_each_member's_sign": {"agree": 2, "disagree": 0}, "on_each_pair's_order": {"agree": 1, "disagree": 0}, "mean_difference": 1.85, "mean_absolute_difference_as_percent_of_the_mean_size": 27.8, "mean_absolute_difference_in_changes_between_members_as_percent_of_their_mean_size": 89.7}}}, {"quantity": "1000 over the mean static permittivity", "methods_and_checks": ["DFT in VASP at 0 K, in small ordered cells, from structures that the learned potential PET-MAD proposed. Each functional has its own relaxations. A ferroelectric cell's permittivity is that of one frozen domain. So a dopant or strain that makes it more polar can lower it here, and yet raise it at room temperature, by bringing the Curie point nearer. No such permittivity has a check against measurements. Of the checks against measurements that bear on such cells, r²SCAN+rVV10 passed 1 and missed 4, as the members' records say. It missed the check of changes with doping and alloying. A doped cell is one arrangement in one shape of cell, either of which can decide the sign of a change. Undoped rutile TiO₂ is much too soft here. Its permittivity in r²SCAN+rVV10 is about 270 along a and 440 along c, against a measured 90 and 167 at room temperature, and 115 and 251 at 4 K (Samara and Peercy). So it probably turns polar too readily with strain or dopants. In PBEsol even the stress-free crystal distorts, by its vibration at (½, ½, ¼), which the real one doesn't."], "members": [{"member": "(101)", "note": "By formal charges, its ions' shifts give a polarisation in µC/cm² of 8.7 in r²SCAN+rVV10, 9.3 in PBEsol and 7.4 in the LDA. Since the film keeps the shear of its dopants' order, lengths in its plane differ by up to 1.4% in r²SCAN+rVV10 from those of an unsheared film on that electrode, whose permittivity could differ by tens of percent. Its own record lists a doubt.", "r²SCAN+rVV10": 9.7, "PBEsol": 7.6, "LDA": 10.2}, {"member": "(110)", "note": "By formal charges, its ions' shifts give a polarisation in µC/cm² of 23 in r²SCAN+rVV10, 25.7 in PBEsol and 21.6 in the LDA. Its own record lists a doubt.", "r²SCAN+rVV10": 6.7, "PBEsol": 8.7, "LDA": 8.3}], "agreement": {"margin": 0.3, "all methods": {"on_each_member's_sign": {"agree": 2, "disagree": 0}, "on_each_pair's_order": {"agree": 0, "disagree": 1}}, "PBEsol against r²SCAN+rVV10": {"on_each_member's_sign": {"agree": 2, "disagree": 0}, "on_each_pair's_order": {"agree": 0, "disagree": 1}, "mean_difference": -0.05, "mean_absolute_difference_as_percent_of_the_mean_size": 25.0, "mean_absolute_difference_in_changes_between_members_as_percent_of_their_mean_size": 136.7}, "LDA against r²SCAN+rVV10": {"on_each_member's_sign": {"agree": 2, "disagree": 0}, "on_each_pair's_order": {"agree": 1, "disagree": 0}, "mean_difference": 1.05, "mean_absolute_difference_as_percent_of_the_mean_size": 12.8, "mean_absolute_difference_in_changes_between_members_as_percent_of_their_mean_size": 36.7}}}, {"quantity": "the permittivity between fields of ±1 MV/cm normal to the film", "methods_and_checks": ["DFT in VASP at 0 K, in small ordered cells, from structures that the learned potential PET-MAD proposed. Each functional has its own relaxations. Of the checks against measurements that bear on such cells, r²SCAN+rVV10 passed none and missed 1, as the members' records say. A doped cell is one arrangement in one shape of cell, either of which can decide the sign of a change."], "members": [{"member": "(101)", "note": "Since the film keeps the shear of its dopants' order, lengths in its plane differ by up to 1.4% in r²SCAN+rVV10 from those of an unsheared film on that electrode, whose permittivity could differ by tens of percent. Its own record lists a doubt.", "r²SCAN+rVV10": 118.0, "PBEsol": 151.0, "LDA": 111.0}, {"member": "(110)", "note": "The field switches it in PBEsol. Its own record lists a doubt.", "r²SCAN+rVV10": 151.0, "PBEsol": 156.0, "LDA": 134.0}], "agreement": {"margin": 4.0, "all methods": {"on_each_member's_sign": {"agree": 2, "disagree": 0}, "on_each_pair's_order": {"agree": 1, "disagree": 0}}, "PBEsol against r²SCAN+rVV10": {"on_each_member's_sign": {"agree": 2, "disagree": 0}, "on_each_pair's_order": {"agree": 1, "disagree": 0}, "mean_difference": 19.0, "mean_absolute_difference_as_percent_of_the_mean_size": 14.1, "mean_absolute_difference_in_changes_between_members_as_percent_of_their_mean_size": 84.8}, "LDA against r²SCAN+rVV10": {"on_each_member's_sign": {"agree": 2, "disagree": 0}, "on_each_pair's_order": {"agree": 1, "disagree": 0}, "mean_difference": -12.0, "mean_absolute_difference_as_percent_of_the_mean_size": 8.9, "mean_absolute_difference_in_changes_between_members_as_percent_of_their_mean_size": 30.3}}}, {"quantity": "the gap, in eV", "methods_and_checks": ["DFT in VASP at 0 K, in small ordered cells, from structures that the learned potential PET-MAD proposed. Each functional has its own relaxations, but for the hybrids and any G₀W₀, which are on the r²SCAN+rVV10 structures. Of the checks against measurements that bear on such cells, HSE06 passed 1 and missed none, as the members' records say. A doped cell is one arrangement in one shape of cell, either of which can decide the sign of a change."], "members": [{"member": "(101)", "note": "Since the film keeps the shear of its dopants' order, lengths in its plane differ by up to 1.4% in r²SCAN+rVV10 from those of an unsheared film on that electrode, whose permittivity could differ by tens of percent. Its own record lists a doubt.", "r²SCAN+rVV10": 2.6, "PBEsol": 2.24, "LDA": 2.26, "HSE06": 3.8, "dielectric-dependent hybrid": 3.55}, {"member": "(110)", "note": "Its own record lists a doubt.", "r²SCAN+rVV10": 2.56, "PBEsol": 2.22, "LDA": 2.2, "HSE06": 3.75, "dielectric-dependent hybrid": 3.52}], "agreement": {"margin": 0.02, "all methods": {"on_each_member's_sign": {"agree": 2, "disagree": 0}, "on_each_pair's_order": {"agree": 0, "disagree": 0, "too_close_to_tell": 1}}, "PBEsol against r²SCAN+rVV10": {"on_each_member's_sign": {"agree": 2, "disagree": 0}, "on_each_pair's_order": {"agree": 0, "disagree": 0, "too_close_to_tell": 1}, "mean_difference": -0.35, "mean_absolute_difference_as_percent_of_the_mean_size": 13.6, "mean_absolute_difference_in_changes_between_members_as_percent_of_their_mean_size": 50.0}, "LDA against r²SCAN+rVV10": {"on_each_member's_sign": {"agree": 2, "disagree": 0}, "on_each_pair's_order": {"agree": 1, "disagree": 0}, "mean_difference": -0.35, "mean_absolute_difference_as_percent_of_the_mean_size": 13.6, "mean_absolute_difference_in_changes_between_members_as_percent_of_their_mean_size": 50.0}, "HSE06 against r²SCAN+rVV10": {"on_each_member's_sign": {"agree": 2, "disagree": 0}, "on_each_pair's_order": {"agree": 1, "disagree": 0}, "mean_difference": 1.19, "mean_absolute_difference_as_percent_of_the_mean_size": 46.3, "mean_absolute_difference_in_changes_between_members_as_percent_of_their_mean_size": 25.0}, "dielectric-dependent hybrid against r²SCAN+rVV10": {"on_each_member's_sign": {"agree": 2, "disagree": 0}, "on_each_pair's_order": {"agree": 1, "disagree": 0}, "mean_difference": 0.955, "mean_absolute_difference_as_percent_of_the_mean_size": 37.0, "mean_absolute_difference_in_changes_between_members_as_percent_of_their_mean_size": 25.0}}}]}